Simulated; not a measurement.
{"formula": "PrPS", "space_group": "Pnma", "property": "electric field gradients and quadrupole couplings", "method": {"name": "r²SCAN", "program": "our DFT code", "known_error": "In our tests on 74 crystals, 83 quadrupole couplings of various elements lay typically 10% from the measured ones, and within 25% four times in five, though small ones can be far off."}, "notes": ["The gradients are for atoms at rest. Vzz is the tensor's principal value of largest size. A coupling is the size of eQVzz/h, for the isotope's tabulated quadrupole moment Q (Stone, IAEA, INDC(NDS)-0833, 2021). A site's number counts its element's sites in the structure's order.", "Any hyperfine field from the 4f moments of Pr is left out.", "The remaining notes are on the crystal's structure and ground state.", "Pr is calculated as trivalent, with its 4f electrons held in the core, so their moment and levels are left out. Its PAW file is pslibrary's, regenerated with an added f projector that was set by agreement with VASP."], "caution": "Some of these results are doubtful; see the notes after them.", "values": {"sites": {"Pr1": {"Vzz_1e21_V_per_m2": null}, "Pr2": {"Vzz_1e21_V_per_m2": null}, "P": {"Vzz_1e21_V_per_m2": -11.1, "asymmetry": 0.67}, "S1": {"Vzz_1e21_V_per_m2": -1.89, "asymmetry": 1.0, "isotope": "33S", "quadrupole_coupling_size_MHz": 3.18, "highest_NQR_line_MHz": 1.83}, "S2": {"Vzz_1e21_V_per_m2": -2.27, "asymmetry": 0.12, "Vzz_axis": "along c (towards a neighbouring Pr)", "isotope": "33S", "quadrupole_coupling_size_MHz": 3.81, "highest_NQR_line_MHz": 1.91}}}, "structure": {"cell": {"a": 5.638, "b": 5.562, "c": 17.316}, "sites": [["Pr", "4c", 0.0175, 0.25, 0.1372], ["Pr", "4c", 0.4828, 0.25, 0.8517], ["P", "8d", 0.1926, 0.0467, 0.5028], ["S", "4c", 0.016, 0.25, 0.3105], ["S", "4c", 0.487, 0.25, 0.6822]], "relaxed_in": "r²SCAN", "starting_structure": "a calculated one from the Materials Project"}, "ground_state": {"method": "r²SCAN", "program": "our DFT code", "energy_above_hull_meV_per_atom": 0, "magnetic_order_without_4f_moments": "none"}, "notes_on_the_results": {"notes": ["In 10²¹ V/m², Vzz comes out as +5.92 (asymmetry 0.73) at Pr1 and +6.29 (asymmetry 0.10) at Pr2. That isn't given as a value, since the 4f electrons are frozen as a round shell, which leaves out their own gradient.", "By Löwdin's projections, S1's p orbital along the axis of Vzz holds 1.63 electrons, and the two across it 1.57 each on average; S2's p orbital along the axis of Vzz holds 1.64 electrons, and the two across it 1.57 each on average. These counts move charge from anions to cations, so they compare only between sites with like neighbours, and to about 0.03 electron. In our tests an imbalance of under 0.2 electron followed the gradient poorly.", "Where the asymmetry is near 1, Vzz's sign and axis say little.", "The remaining notes are on the crystal's structure and ground state.", "Learned potentials relaxed some other structures of this formula and put them higher, and DFT didn't calculate them, so one may still be lower.", "In r²SCAN, a gap as narrow as this crystal's is often half the real one, or less."]}, "run_times": {"this_property": ["Our DFT code, r²SCAN single point with electric field gradients (24 atoms, 100 k-points): 9 s on 16 vCPUs (AMD EPYC).", "Our DFT code, r²SCAN single point (24 atoms, 100 k-points): 23 s on 16 vCPUs (AMD EPYC).", "Together these used 8.5 vCPU-minutes."]}}